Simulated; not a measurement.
{"formula": "Ni2IrB", "space_group": "Cmcm", "property": "plasma frequency and Fermi velocity", "method": {"name": "r²SCAN", "program": "The DFT code and BoltzTraP2 26.3.1", "known_error": "In our tests on 28 metals, its plasma frequencies missed the measured ones by 13% in the median and were mostly too high, most of all in the magnets Fe and FeSn, at 1.7 and 2.6 times the measured."}, "notes": ["BoltzTraP2 interpolated the bands from 404 irreducible k-points. The sums over the Fermi surface are at 300 K, without spin–orbit coupling. The plasma frequency is Drude's, unscreened. All electrons are taken to have one mean free path λ, which isn't calculated. Correlations that make electrons heavier are left out.", "These are the figures of the magnetic order that is given, and can change much with that order."], "caution": "The crystal's structure or ground state is in some doubt; see the notes after the results.", "values": {"plasma_frequency_eV": 3.93, "rms_fermi_velocity_1e5_m_per_s": 2.8, "resistivity_times_mean_free_path_1e-16_ohm_m2": 10.1, "lowest_plasma_frequency_eV": 3.6, "highest_plasma_frequency_eV": 4.24, "resistivity_times_mean_free_path_along_best_axis_1e-16_ohm_m2": 8.97, "resistivity_times_mean_free_path_along_worst_axis_1e-16_ohm_m2": 11.8, "spin_polarisation_of_current_percent": 13}, "structure": {"cell": {"a": 2.838, "b": 8.2, "c": 7.009}, "sites": [["Ni", "8f", 0, 0.1399, 0.0658], ["Ir", "4c", 0, 0.4226, 0.25], ["B", "4c", 0, 0.7247, 0.25]], "relaxed_in": "r²SCAN", "starting_structure": "a calculated one from the Alexandria database"}, "ground_state": {"method": "r²SCAN", "program": "dft", "energy_above_hull_meV_per_atom": 38, "magnetic_order": "ferromagnetic", "kind_of_order_is_decided_in_this_method": false}, "notes_on_the_results": {"notes": ["The plasma frequency is 4.24 eV along b, 3.93 along a and 3.60 along c, with a root mean square of 3.93.", "The resistivity times λ is 8.97 × 10⁻¹⁶ Ω m² along b, 9.81 along a and 11.8 along c, with a harmonic mean of 10.1.", "The mean plasma frequency is 2.96 eV for the majority spin and 2.59 eV for the minority spin, which add in squares. In these sums the two spins have 0.25 and 0.52 states per eV and atom, with root-mean-square velocities of 3.72 and 2.23 × 10⁵ m/s. With one relaxation time, the current's spin polarisation is 13%, in favour of the majority spin.", "The remaining notes are on the crystal's structure and ground state.", "The magnetic order is undecided, since the lowest states are too close to rank with confidence. DFT often gives a metal weak moments that the real one lacks, so this one's may not be real."]}, "run_times": {"this_property": ["r²SCAN single point with band energies, 3 runs (8 atoms, 1,080 k-points, spin-polarised): from 17 s (bands at 168 k-points) to 22 s (bands at 320 k-points) on 16 vCPUs (AMD EPYC), summing to 58 s.", "BoltzTraP2, band interpolation and Boltzmann transport, 2 runs (8 atoms): 8 s (16 bands, 168 irreducible k-points) and 8 s (17 bands, 404 irreducible k-points) on 4 vCPUs (AMD EPYC).", "Together these used 17 vCPU-minutes."]}}